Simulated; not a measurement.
{"formula": "Cs2Cd(SeO3)2", "space_group": "R-3m", "property": "phonon spectrum", "method": {"name": "harmonic phonons by finite displacements in r²SCAN", "program": "The DFT code for the forces and phonopy 4.13 for the interpolation, with our own scripts for the force constants and sums", "known_error": "In our tests of r²SCAN on insulators without moments, the highest optical frequency at Γ, without any longitudinal shift, was typically 1.3% from the measured one (91 crystals) and the entropy at 298 K 1.2% (62), with nine in ten within about 6 and 4%, but one soft polar mode was 30% too low."}, "notes": ["The force constants are from frozen waves at 4 distinct wavevectors, on a superlattice that is at least 11 Å across.", "The LO–TO splitting is from Born charges and ε∞ found by perturbation theory with r²SCAN.", "The optical frequencies at Γ are without the shift of the longitudinal modes.", "The sums over the modes are given whether or not the crystal survives to each temperature, and leave out anharmonicity and thermal expansion.", "An instability between the calculated wavevectors could be missed, as could a weak one to a uniform strain.", "The Debye temperature is that of a Debye spectrum with the same mean frequency, and can lie far from the usual one, which rests on the sound waves.", "The dispersion's lines are in the reciprocal axes of the conventional cell, and run from Γ up to the wave that doubles the primitive cell. A point with * is interpolated, which is least sure for the lowest branches, and can make a real mode imaginary. At ζ = 0 the longitudinal modes have their shift for that direction.", "Wavevectors q are in the reciprocal axes of the conventional cell.", "The remaining notes are on the crystal's structure and ground state.", "The gap in r²SCAN is typically 20 to 30% too narrow, by our tests."], "structure": {"cell": {"a": 5.837, "c": 20.978}, "sites": [["Cs", "6c", 0, 0, 0.1993], ["Cd", "3a", 0, 0, 0], ["Se", "6c", 0, 0, 0.3694], ["O", "18h", 0.1527, 0.8473, 0.5962]], "relaxed_in": "r²SCAN", "starting_structure": "a measured one from the Crystallography Open Database"}, "values": {"has_imaginary_modes": false, "highest_frequency_cm-1": 802, "optical_frequencies_at_gamma_cm-1": [66, 66, 78, 80, 80, 98, 98, 100, 109, 128, 128, 129, 140, 140, 176, 176, 211, 211, 344, 344, 359, 359, 455, 478, 697, 697, 709, 709, 793, 799], "highest_longitudinal_frequency_at_gamma_cm-1": 801, "frequencies_at_zone_boundary_cm-1": {"q = (0, 0, 3/2)": [39, 39, 40, 40, 52, 89, 91, 92, 92, 93, 93, 109, 128, 128, 130, 144, 156, 179, 179, 209, 209, 346, 346, 357, 357, 475, 488, 698, 698, 707, 707, 800, 802], "q = (1/2, 0, 1/2)": [41, 51, 55, 68, 72, 73, 77, 95, 100, 104, 107, 113, 121, 127, 141, 144, 149, 174, 221, 225, 250, 344, 350, 359, 373, 448, 464, 696, 711, 733, 785, 791, 793], "q = (0, 1/2, 1)": [42, 47, 55, 66, 74, 85, 86, 91, 93, 104, 105, 114, 122, 124, 142, 144, 149, 172, 220, 222, 255, 342, 352, 363, 366, 455, 459, 696, 712, 743, 776, 788, 793]}, "dispersion_cm-1": {"(ζ, 0, 0)": {"ζ = 0": [0, 0, 0, 66, 71, 78, 80, 80, 98, 98, 100, 109, 128, 129, 140, 140, 143, 176, 176, 211, 257, 344, 344, 359, 363, 455, 478, 697, 697, 709, 788, 793, 799], "ζ = 3/4*": [38, 40, 52, 62, 68, 80, 85, 87, 97, 99, 104, 114, 123, 128, 136, 139, 148, 177, 202, 215, 246, 344, 350, 355, 365, 459, 473, 697, 709, 716, 759, 795, 798], "ζ = 3/2": [42, 47, 55, 66, 74, 85, 86, 91, 93, 104, 105, 114, 122, 124, 142, 144, 149, 172, 220, 222, 255, 342, 352, 363, 366, 455, 459, 696, 712, 743, 776, 788, 793]}, "(ζ, ζ, 0)": {"ζ = 0": [0, 0, 0, 66, 71, 78, 80, 80, 98, 98, 100, 109, 128, 129, 140, 140, 143, 176, 176, 211, 257, 344, 344, 359, 363, 455, 478, 697, 697, 709, 788, 793, 799], "ζ = 1/3*": [38, 54, 55, 65, 80, 85, 91, 97, 98, 99, 103, 108, 118, 125, 127, 152, 154, 205, 214, 214, 245, 348, 357, 358, 366, 451, 460, 707, 707, 738, 785, 786, 789], "ζ = 1/2": [42, 47, 55, 66, 74, 85, 86, 91, 93, 104, 105, 114, 122, 124, 142, 144, 149, 172, 220, 222, 255, 342, 352, 363, 366, 455, 459, 696, 712, 743, 776, 788, 793]}, "(0, 0, ζ)": {"ζ = 0": [0, 0, 0, 66, 66, 78, 80, 80, 98, 98, 109, 113, 128, 128, 129, 140, 161, 176, 176, 211, 211, 344, 344, 359, 359, 478, 484, 697, 697, 709, 709, 799, 801], "ζ = 3/4*": [20, 20, 35, 56, 56, 80, 86, 86, 97, 97, 106, 109, 128, 128, 130, 142, 159, 178, 178, 210, 210, 345, 345, 358, 358, 476, 486, 697, 697, 708, 708, 799, 801], "ζ = 3/2": [39, 39, 40, 40, 52, 89, 91, 92, 92, 93, 93, 109, 128, 128, 130, 144, 156, 179, 179, 209, 209, 346, 346, 357, 357, 475, 488, 698, 698, 707, 707, 800, 802]}}, "density_of_states": {"bin_width_cm-1": 50, "percent_of_modes": [6, 23, 21, 5, 7, 1, 4, 8, 1, 6, 0, 0, 0, 2, 7, 9, 0]}, "mean_frequency_cm-1": 282, "mean_frequency_by_element_cm-1": {"Cs": 72, "Cd": 116, "Se": 248, "O": 391}, "debye_temperature_of_the_mean_frequency_K": 541, "widest_gap_cm-1": 207, "branch_groups": [{"branches": 17, "range_cm-1": [0, 161], "kinetic_energy_percent": {"Cs": 35, "Se": 25, "O": 24, "Cd": 16}}, {"branches": 4, "range_cm-1": [172, 257], "kinetic_energy_percent": {"O": 92}}, {"branches": 4, "range_cm-1": [342, 373], "kinetic_energy_percent": {"O": 91}}, {"branches": 2, "range_cm-1": [448, 488], "kinetic_energy_percent": {"O": 81, "Se": 18}}, {"branches": 6, "range_cm-1": [695, 802], "kinetic_energy_percent": {"O": 83, "Se": 17}}], "zero_point_energy_meV_per_atom": 52.4, "vibrational_free_energy_meV_per_atom": {"50 K": 52, "100 K": 47, "200 K": 30, "298 K": 3, "600 K": -118, "1000 K": -333}, "vibrational_entropy_J_per_K_mol_atoms": {"50 K": 4.5, "100 K": 11.6, "200 K": 22.3, "298 K": 30.0, "600 K": 45.5, "1000 K": 57.7}, "isochoric_heat_capacity_J_per_K_mol_atoms": {"50 K": 7.5, "100 K": 12.9, "200 K": 17.9, "298 K": 20.5, "600 K": 23.4, "1000 K": 24.4}, "isochoric_specific_heat_at_298_K_J_per_g_K": 0.356, "mean_on_site_force_constant_N_per_m": {"Cs": 47, "Cd": 113, "Se": 566, "O": 201}, "rms_displacement_along_one_axis_at_298_K_Å": {"Cs": 0.132, "Cd": 0.104, "Se": 0.104, "O": 0.129}, "rms_displacement_along_one_axis_at_0_K_Å": {"Cs": 0.045, "Cd": 0.04, "Se": 0.042, "O": 0.067}, "rms_displacement_by_axis_at_298_K_Å": {"Cs": {"c": 0.13, "perpendicular to c": 0.133}, "Cd": {"c": 0.119, "perpendicular to c": 0.095}, "Se": {"c": 0.109, "perpendicular to c": 0.101}, "O": {"c": 0.142, "perpendicular to c": 0.121}}}, "ground_state": {"method": "r²SCAN", "program": "dft", "energy_above_hull_meV_per_atom": 0, "magnetic_order": "none"}, "notes_on_the_results": {"notes": ["The zone's boundary is listed only where a wave doubles the cell. The softest mode there has 38% of its kinetic energy on Se, 35% on Cd and 22% on O, and moves the atoms mostly perpendicular to c. Cd moves furthest."]}, "run_times": {"this_property": ["r²SCAN single point, 40 runs: from 9 s (11 atoms, 4×4×4 k-mesh) to 35 s (22 atoms, 32 k-points) on 4 vCPUs (AMD EPYC), summing to 18 min.", "r²SCAN DFPT permittivity and Born charges with their ground state (11 atoms, 4×4×4 k-mesh, further k-points of its own for the field's response): 12 s on 16 vCPUs (AMD EPYC).", "phonopy, phonon spectrum and thermal properties from given force constants (11 atoms): 4 s on 4 vCPUs (AMD EPYC).", "phonopy, phonon density of states from given force constants (11 atoms): 3 s on 4 vCPUs (AMD EPYC).", "phonopy, phonon dispersion from given force constants (11 atoms): 2 s on 4 vCPUs (AMD EPYC).", "Together these used 75 vCPU-minutes."]}}